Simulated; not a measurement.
{"formula": "La4Ni3Sb8", "space_group": "I-42m", "property": "optical response and colour of a metal", "method": {"name": "r²SCAN+rVV10", "program": "dft", "known_error": "In our tests on 21 metals, its reflectance near 633 nm missed the measured one by 4 percentage points in the median, but by 19 to 28 in copper, TiN and AuAl₂, and in an earlier test by 38 in VN."}, "notes": ["The spectrum is that of independent particles, without local fields or spin–orbit coupling. The free electrons' damping isn't calculated, but taken as 0.1 eV. The transitions between bands are smeared by 0.1 eV, and their lifetimes, which would smooth peaks and dips, are left out.", "A reflectance is a flat surface's at normal incidence, and the colour is that of its mirror reflection in daylight. They and ε are means over polarisations. The film is free-standing and has that mean ε, and the sunlight is AM1.5G. The sphere is far smaller than the wavelength, and a value for a range is a mean over photon energy. The dip is the lowest clear local minimum from 390 to 750 nm, and its place is only rough.", "r²SCAN+rVV10 misplaces the f levels of La, so the transitions from or to them are unreliable.", "The lowest plasmon is taken as the first energy at which ε₁ rises through zero with an ε₂ under 2, or under 5 if that zero is sharp. The strongest peak of energy loss can lie far higher. Over 8 eV ε₁ often grazes zero, so the plasmon can be many eV wide, and another zero could have counted. Its energy hasn't been tested against measurement."], "values": {"unscreened_plasma_energy_of_free_electrons_eV": 3.04, "least_unscreened_plasma_energy_over_polarisations_eV": 1.19, "polarisation_of_plasmon_and_onset": "across c", "lowest_plasmon_eV": 14.49, "interband_onset_eV": null, "reflectance_percent": {"450 nm": 40, "550 nm": 42, "633 nm": 46, "650 nm": 48}, "permittivity_at_633_nm": {"ε1": 0.83, "ε2": 9.8}, "dip_in_reflectance": {"wavelength_nm": 410, "reflectance_percent": 39}, "interband_ε2": {"0.5 eV": 96, "0.75 eV": 42, "1 eV": 29, "1.25 eV": 15, "1.5 eV": 12, "2 eV": 10, "3 eV": 10, "5 eV": 9.3}, "colour_CIELAB": {"L*": 71, "a*": 2, "b*": 3, "C*": 4}, "sunlight_absorbed_by_an_opaque_piece_percent": 44, "daylight_through_a_10_nm_film_percent": 40, "width_of_hyperbolic_range_eV": 0.0, "absorption_of_a_small_sphere_in_water_um2_per_um3": {"400 to 700 nm": 20, "700 to 1350 nm": 6.2}, "mean_interband_ε2_from_800_to_2500_nm": 32}, "structure": {"cell": {"a": 6.219, "c": 19.925}, "sites": [["La", "8i", 0.2491, 0.2491, 0.12], ["Ni", "2a", 0, 0, 0], ["Ni", "4c", 0, 0.5, 0], ["Sb", "4d", 0, 0.5, 0.25], ["Sb", "4e", 0, 0, 0.2497], ["Sb", "8i", 0.2447, 0.2447, 0.44]], "relaxed_in": "r²SCAN+rVV10", "starting_structure": "a calculated one, made by putting other elements into a structure from the Materials Project or the Crystallography Open Database and relaxing it with the learned potential PET-OMat"}, "ground_state": {"method": "r²SCAN+rVV10", "program": "dft", "energy_above_hull_meV_per_atom": 15, "magnetic_order": "none"}, "notes_on_the_results": {"notes": ["The free electrons' plasma energy is 3.04 eV (3.6 across c and 1.2 along c). The plasmon is given for light polarised across c, where the crystal conducts best. That polarisation's ε₁ first rises through zero at 2.76 eV, but with an ε₂ of 9.8 that is too damped to count as a plasmon. The lowest zero that is sharp, or has little loss, is the plasmon at 14.49 eV.", "For light polarised across c, the ε₂ of the transitions between bands is already over 1 at 0.3 eV, the lowest energy that is looked at, so no onset is given. A clear window, in which it stays under 1 just above the plasmon, is looked for only where the plasmon lies under 5 eV.", "At 633 nm, by axis, ε is −3.6 + 9.4i across c and 9.6 + 10i along c. Depending on the polarisation, it reflects 51% across c and 38% along c, a contrast of 13 points.", "The absorption of a small sphere of it in water has no strong, clear peak between 0.5 and 5 eV, but rises to 52 μm² per μm³ by 5 eV. The sphere's plasmon needs ε₁ near −3.5 and a small ε₂.", "From 0.3 eV, the lowest energy that is looked at, to 2.75 eV, ε₁ is negative for one polarisation and positive for another, and that is the widest of several such stretches. But to count as hyperbolic it has to be larger in size than ε₂ in both, and no such range is 0.05 eV wide. Within that stretch it comes nearest at 0.76 eV, where ε is −61 + 55i across c and 16 + 19i along c."]}, "run_times": {"this_property": ["r²SCAN+rVV10 single point with independent-particle optics (15 atoms, 147 k-points, 279 bands, k·p interpolation between the k-points): 5.4 min on 4 vCPUs (AMD EPYC)."]}}